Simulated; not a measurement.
{"formula": "K3Bi3NpS8", "space_group": "R-3m", "property": "electric field gradients and quadrupole couplings", "method": {"name": "r²SCAN+rVV10", "program": "dft", "known_error": "In our tests on 74 crystals, none a known magnet or with a U, 83 quadrupole couplings lay typically 10% from the measured ones, but small ones can be far off, and in four salts with nearly degenerate d orbitals Fe's Mössbauer splittings were mostly 1.6 to 3 times too large."}, "notes": ["The gradients are for atoms at rest. Vzz is the tensor's principal value of largest size. A coupling is the size of eQVzz/h, for the isotope's tabulated quadrupole moment Q (Stone, IAEA, INDC(NDS)-0833, 2021, and for Bi arXiv:2503.19488). A site's number counts its element's sites in the structure's order. The gradients are calculated with harder PAW data than usual, which can change the gradients at elements other than Bi by about a tenth.", "Spin–orbit coupling is left out, which can move the gradients at and beside Bi and Np. In our tests it moved some heavy elements' by next to nothing, and Bi's in Bi₂Se₃ by over half.", "The gradients are those of the magnetic state, whose order, uneven filling of the orbitals or slight distortion can give a site a gradient or an asymmetry that the structure's symmetry forbids. Where it makes a site's atoms differ, the largest is given. An NQR line leaves out the hyperfine field of that order, which would split it.", "The remaining notes are on the crystal's structure and ground state.", "A partly filled 5f shell has several states in r²SCAN, and a calculation can end in one that is up to 0.1 eV per atom above the lowest, with another gap and another ranking of the magnetic orders.", "The ground state's moments on neptunium are the spins alone, without the orbital moments that spin–orbit coupling brings. The real moments on neptunium, and their order, may be quite different, or they may vanish.", "r²SCAN puts the filled 5f levels of neptunium too high and the empty ones too low, so the real gap may be much wider than r²SCAN's.", "With spin–orbit coupling a gap in r²SCAN+rVV10 is usually too narrow, so it needn't be nearer the real one than the gap without.", "r²SCAN+rVV10 can choose the wrong magnetic order, or give one to a crystal that really has none."], "caution": "Some of these results are doubtful; see the notes after them.", "structure": {"cell": {"a": 8.14, "c": 22.256}, "sites": [["K", "9d", 0.5, 0, 0.5], ["Bi", "9e", 0.5, 0, 0], ["Np", "3a", 0, 0, 0], ["S", "6c", 0, 0, 0.2622], ["S", "18h", 0.1599, 0.8401, 0.0675]], "relaxed_in": "r²SCAN+rVV10", "starting_structure": "a calculated one from the Alexandria database"}, "values": {"sites": {"K": {"Vzz_1e21_V_per_m2": -1.51, "asymmetry": 0.23, "isotope": "39K", "quadrupole_coupling_size_MHz": 2.19, "highest_NQR_line_MHz": 1.11}, "Bi": {"Vzz_1e21_V_per_m2": -5.7, "asymmetry": 0.98, "isotope": "209Bi", "quadrupole_coupling_size_MHz": 58.1, "highest_NQR_line_MHz": 8.89}, "Np": {"Vzz_1e21_V_per_m2": null}, "S1": {"Vzz_1e21_V_per_m2": -0.68, "asymmetry": 0.0, "isotope": "33S", "quadrupole_coupling_size_MHz": 1.15, "highest_NQR_line_MHz": 0.574}, "S2": {"Vzz_1e21_V_per_m2": -6.35, "asymmetry": 0.14, "isotope": "33S", "quadrupole_coupling_size_MHz": 10.7, "highest_NQR_line_MHz": 5.35}}}, "ground_state": {"method": "r²SCAN+rVV10", "program": "dft", "energy_above_hull_meV_per_atom": 2, "magnetic_order": "antiferromagnetic"}, "notes_on_the_results": {"notes": ["In 10²¹ V/m², Vzz comes out as +0.42 (asymmetry 0.03) at Np. That isn't given as a value, since the f shell may be partly filled, and this calculation can't be relied on for which of its orbitals are filled.", "By Löwdin's projections, Bi's p orbital along the axis of Vzz holds 0.72 electrons, and the two across it 0.70 each on average. These counts move charge from anions to cations, so they compare only between sites with like neighbours, and to about 0.03 electron. In our tests an imbalance of under 0.2 electron followed the gradient poorly.", "Where the asymmetry is near 1, Vzz's sign and axis say little.", "The remaining notes are on the crystal's structure and ground state.", "The ground state's band edges weren't searched for again with spin–orbit coupling, so its gap with that may be too wide."]}, "run_times": {"this_property": ["r²SCAN+rVV10 single point with electric field gradients (30 atoms, 64 k-points, spin-polarised, 800 eV cutoff): 12 min on 16 vCPUs (Intel Xeon).", "r²SCAN+rVV10 single point (30 atoms, 64 k-points, spin-polarised): 95 s on 16 vCPUs (AMD EPYC).", "Together these used 3.7 vCPU-hours."]}}